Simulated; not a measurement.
{"formula": "Ca3InSn2", "space_group": "P4/mmm", "property": "relaxed structure and formation energy", "method": {"name": "r²SCAN", "program": "dft", "known_error": "On alloys and other crystals with few anions or none in our tests, it missed measured formation enthalpies by 0.05 eV per atom and volumes by 1.5% on average. Its competing phases and elements may have used any of our builds. Put on one zero, their energies agreed within 0.13 meV per atom in nine of ten, but about one magnetic run in fifty ended in another state."}, "notes": ["A learned potential took the relaxation's first steps, and DFT finished it. No distortion of lower symmetry was looked for, except any that an order of spins or orbitals brings, so the crystal may be unstable against one.", "The values with spin–orbit coupling rest on a further run, with no atom moved. All the others leave it out.", "The hull is built from a list of measured and predicted phases of these elements, in the same method. Most of those were relaxed by a learned potential and then loosely by DFT, which in a few left the potential's cell as it was.", "The states at the Fermi level are averaged over about 0.1 eV.", "A label such as Ca1 counts that element's sites, in the structure's order.", "The formation energy is relative to fcc Ca, tetragonal In and grey Sn.", "Our list of phases has no other structure of this formula, so none was compared.", "r²SCAN puts grey tin, the reference for Sn, about 0.1 eV per atom too far below white tin, the metal (against the real difference in Mehl et al., arXiv:2010.07168). So a metal's formation energy can be about 0.1 eV too high for each Sn atom, as our fit to measured intermetallics also finds, with a wide scatter. That changes its energy above the hull only where elemental Sn is a competing phase."], "structure": {"cell": {"a": 3.824, "c": 11.659}, "sites": [["Ca", "1a", 0, 0, 0], ["Ca", "2g", 0, 0, 0.3354], ["In", "1d", 0.5, 0.5, 0.5], ["Sn", "2h", 0.5, 0.5, 0.1741]], "relaxed_in": "r²SCAN", "before_relaxation": {"source": "a calculated one from the Alexandria database", "space_group": "P4/mmm", "cell": {"a": 3.737, "c": 12.341}, "sites": [["Ca", "1a", 0, 0, 0], ["Ca", "2g", 0, 0, 0.3387], ["In", "1d", 0.5, 0.5, 0.5], ["Sn", "2h", 0.5, 0.5, 0.1727]]}}, "values": {"formation_energy_eV_per_atom": -0.627, "energy_above_hull_meV_per_atom": 88, "cohesive_energy_eV_per_atom": 3.16, "band_gap_eV": 0.0, "states_at_fermi_level_per_eV_per_atom": 0.39, "unenhanced_sommerfeld_coefficient_mJ_per_K2_per_mol_of_atoms": 0.91, "density_g_per_cm3": 4.6, "volume_Å3_per_atom": 28.42, "magnetic_order": "none", "formation_energy_with_spin_orbit_eV_per_atom": -0.63, "band_gap_with_spin_orbit_eV": 0.0, "states_at_fermi_level_with_spin_orbit_per_eV_per_atom": 0.39, "dimensions_of_bonding": 3, "is_polar": false, "nearest_neighbours_Å": {"Ca–Sn": 3.29, "Ca–In": 3.32}, "neighbours": {"Ca1": "8 Sn at 3.38 Å and 6 Ca (4 at 3.82 and 2 at 3.91 Å)", "Ca2": "4 Sn at 3.29 Å, 4 In at 3.32 Å and 6 Ca (4 at 3.82, 1 at 3.84 and 1 at 3.91 Å)", "In": "8 Ca at 3.32 Å", "Sn": "8 Ca (4 at 3.29 and 4 at 3.38 Å)"}, "shortest_distances_of_other_pairs_Å": {"In–Sn": 3.8, "In–In": 3.82, "Sn–Sn": 3.82}, "lowest_mixture_of_other_formulas": [{"formula": "CaSn", "space_group": "Cmcm", "share_of_atoms": 0.5, "formation_energy_eV_per_atom": -0.75, "structure_is_from": "the Materials Project"}, {"formula": "CaIn2", "space_group": "P6_3/mmc", "share_of_atoms": 0.25, "formation_energy_eV_per_atom": -0.594, "structure_is_from": "the Materials Project"}, {"formula": "Ca2Sn", "space_group": "Pnma", "share_of_atoms": 0.25, "formation_energy_eV_per_atom": -0.766, "structure_is_from": "the Materials Project"}], "energy_above_that_mixture_meV_per_atom": 88}, "notes_on_the_results": {"notes": ["No lower state came from starting with parallel or opposed spins."]}, "run_times": {"relaxation_and_ground_state": ["The learned potential PET-MAD, first guess at the structure, which DFT may not use (6 atoms): 13 s on 4 vCPUs (AMD EPYC).", "r²SCAN single point, 12 runs: from 6 s (6 atoms, 243 k-points, light settings) to 18 s (12 atoms, 98 k-points, spin-polarised, light settings) on 4 vCPUs (AMD EPYC), summing to 2.3 min.", "r²SCAN single point (12 atoms, 128 k-points, spin-polarised, light settings): 9 s on 16 vCPUs (AMD EPYC).", "r²SCAN relaxation (6 atoms, 256 k-points, 4 steps): 11 s on 4 vCPUs (AMD EPYC).", "r²SCAN relaxation (6 atoms, 486 k-points, 5 steps): 12 s on 16 vCPUs (AMD EPYC).", "r²SCAN single point with band energies (6 atoms, 256 k-points, bands at 126 k-points): 11 s on 4 vCPUs (AMD EPYC).", "r²SCAN single point with density of states (6 atoms, 128 k-points, 1,024-point k-mesh for the density of states): 14 s on 4 vCPUs (AMD EPYC).", "r²SCAN+SOC single point with density of states (6 atoms, 128 k-points, 1,024-point k-mesh for the density of states): 17 s on 16 vCPUs (AMD EPYC).", "Together these used 23 vCPU-minutes."]}}